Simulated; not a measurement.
{"formula": "MgZn3Se4", "space_group": "I-42m", "property": "surface energy and band edges", "of": {"face": "(1 1 0)", "terminations": ["Zn2Se2, with MgZnSe2 at 2.03 Å beneath it as cut", "MgZnSe2, with Zn2Se2 at 2.03 Å beneath it as cut"]}, "method": {"name": "r²SCAN on a slab, with HSE06 for the band edges that are marked so", "program": "dft", "known_error": "In our tests on ten faces, ionisation energies were on average 0.4 eV off in HSE06 and 0.8 in r²SCAN, and up to 1.1 and 1.7 too low (MgO), and seven faces' affinities 0.3 and 0.4 eV off on average, and up to 0.9 and 1.2; the surface energy is untested."}, "notes": ["The cut breaks 6.4 Zn–Se (2.45 to 2.46 Å) and 2.1 Mg–Se (2.56 Å) bonds per nm², for the two new faces together.", "The slab's two sides differ, so its energy and stress are their means, and any pair of numbers is in the order of the terminations.", "The slab is bare and stoichiometric. A learned potential (PET-OMat) chose its cut and starting positions, from which r²SCAN relaxed it, with its middle held. A reconstruction may have been missed.", "The remaining notes are on the crystal's structure and ground state.", "The gap in r²SCAN is typically 20 to 30% too narrow, by our tests."], "values": {"mean_surface_energy_J_per_m2": 0.45, "ionisation_energy_eV": [6.25, 5.98], "electron_affinity_eV": [4.06, 3.79], "ionisation_energy_hse06_eV": [6.59, 6.33], "electron_affinity_hse06_eV": [3.9, 3.65], "mean_tensile_surface_stress_averaged_over_directions_N_per_m": 0.3, "outer_atoms_move_out_from_slab_middle_A": [{"Se": 0.17, "Zn": -0.49}, {"Mg": -0.42, "Zn": -0.48, "Se": 0.14}]}, "structure": {"cell": {"a": 5.739, "c": 11.464}, "sites": [["Mg", "2a", 0, 0, 0], ["Zn", "2b", 0, 0, 0.5], ["Zn", "4d", 0, 0.5, 0.25], ["Se", "8i", 0.2422, 0.2422, 0.3718]], "relaxed_in": "r²SCAN", "starting_structure": "a calculated one from the Alexandria database", "slab": {"atoms": 40, "thickness_A": 20.3, "surface_cell": {"a": 7.02, "b": 7.02, "gamma": 109.4}}}, "ground_state": {"method": "r²SCAN", "program": "dft", "energy_above_hull_meV_per_atom": 11, "magnetic_order": "none"}, "run_times": {"this_property": ["The learned potential PET-OMat, first guess at the structure, which DFT may not use (8 atoms): 7 s on 4 vCPUs (Intel Xeon).", "The learned potential PET-OMat, screening and relaxations of candidate slabs, 3 runs (at most 128 atoms): from 31 s (1 face) to 3.0 min (13 faces) on 16 vCPUs, summing to 4.1 min.", "r²SCAN relaxation in a fixed cell (48 atoms, 3 k-points, cell with vacuum, 4 steps): 4 s on one H100 GPU.", "r²SCAN relaxation in a fixed cell, 5 runs (cell with vacuum): from 9 s (24 atoms, 9 k-points, 3 steps) to 57 s (72 atoms, 3 k-points, 5 steps) on 16 vCPUs, summing to 2.8 min.", "r²SCAN single point, 4 runs (cell with vacuum): from 20 s (40 atoms, 9 k-points) to 80 s (48 atoms, 8 k-points) on 16 vCPUs (AMD EPYC), summing to 3.4 min.", "r²SCAN single point, 9 runs: from 5 s (8 atoms, 54 k-points) to 74 s (48 atoms, 3 k-points, cell with vacuum) on 4 vCPUs, summing to 4.9 min.", "r²SCAN single point with band energies, 3 runs (cell with vacuum): from 39 s (32 atoms, 16 k-points, bands at 28 k-points) to 3.3 min (72 atoms, 8 k-points, bands at 18 k-points) on 16 vCPUs (AMD EPYC), summing to 4.6 min.", "r²SCAN single point with band energies (8 atoms, 75 k-points, bands at 1 k-point): 7 s on 4 vCPUs (AMD EPYC).", "HSE06 single point with band energies (8 atoms, 75 k-points, bands at 1 k-point): 21 s on 16 vCPUs (AMD EPYC).", "HSE06 single point, 3 runs (cell with vacuum): from 3.8 min (24 atoms, 9 k-points) to 2.0 h (48 atoms, 3 k-points) on 16 vCPUs (AMD EPYC), summing to 2.1 h.", "Together these used 38 vCPU-hours and 4 s of an H100.", "These runs were for 3 cuts of its faces together."]}}